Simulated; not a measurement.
{"formula": "Cs4OsH6", "space_group": "Im-3m", "property": "Mössbauer parameters", "of": {"nucleus": "189Os"}, "method": {"name": "r²SCAN+rVV10", "program": "dft", "known_error": "These runs use the DFT code's usual PAW data, as the ground state did."}, "notes": ["The parameters are for atoms at rest. Velocities are for the γ ray of 36.2 keV. The coupling is eQVzz, for the ground level's tabulated quadrupole moment Q of +860 mb (Stone, IAEA, INDC(NDS)-0833, 2021).", "The hyperfine field rests on the calculated magnetic order, leaves out its orbital and dipolar parts, which can be as large, and isn't given as a value. It has hardly been tested at this nucleus, and may be several times off.", "The isomer shift is against a source of ¹⁸⁹Ir, from the density at the nucleus by a straight line that is fitted to the measured shifts of 5 sites. So few sites, none of them in an alloy, make the known error itself unsure, and three of them are complex ions, which we calculated in salts of our own choice. We haven't compared this nucleus's calculated couplings with measured ones.", "Spin–orbit coupling is left out, which can move the gradients at and beside Os. In our tests it moved some heavy elements' by next to nothing, and Bi's in Bi₂Se₃ by over half.", "The gradients are those of the magnetic state, whose order, uneven filling of the orbitals or slight distortion can give a site a gradient or an asymmetry that the structure's symmetry forbids.", "The remaining notes are on the crystal's structure and ground state.", "r²SCAN+rVV10 can give a metal moments that are too large, or that the real one lacks, and can choose the wrong order."], "caution": "The crystal's structure or ground state is in some doubt; see the notes after the results.", "values": {"sites": {"Os": {"isomer_shift_mm_per_s": 0.24, "quadrupole_coupling_mm_per_s": -12.91, "Vzz_1e21_V_per_m2": -18.1, "asymmetry": 0.03, "Vzz_axis": "along ⟨110⟩", "contact_hyperfine_field_T": null}}}, "structure": {"cell": {"a": 8.511}, "sites": [["Cs", "8c", 0.25, 0.25, 0.25], ["Os", "2a", 0, 0, 0], ["H", "12e", 0.2057, 0, 0]], "relaxed_in": "r²SCAN+rVV10", "starting_structure": "a calculated one, made by putting other elements into a structure from the Materials Project or the Crystallography Open Database and relaxing it with the learned potential PET-OMat"}, "ground_state": {"method": "r²SCAN+rVV10", "program": "dft", "energy_above_hull_meV_per_atom": 146, "magnetic_order": "ferromagnetic", "kind_of_order_is_decided_in_this_method": false}, "notes_on_the_results": {"notes": ["At Os the calculation gives a contact hyperfine field of −3.4 T, counted as positive along the crystal's net spin moment.", "By Löwdin's projections in the DFT code, Os's d orbitals hold 7.06 electrons, and dxy + dx²−y² − (dxz + dyz)/2 − dz² is −0.34, with z along the axis of Vzz. These counts move charge from anions to cations, so they compare only between sites with like neighbours, and to about 0.03 electron. A positive imbalance makes Vzz more positive, but uneven p orbitals, which aren't counted, often outweigh it.", "The structure's symmetry would allow no gradient at Os, but the calculated crystal lies slightly off that symmetry, by too little to be shown.", "The remaining notes are on the crystal's structure and ground state.", "Another structure of this formula, one built by analogy with a form of Li₄OsH₆, in space group R-3c, lies 56 meV per atom below the crystal.", "The magnetic order is undecided, since the lowest states are too close to rank with confidence.", "A distortion to a lower symmetry strains the crystal by up to 1.0% and shifts atoms by up to 0.02 Å, which is averaged out in the structure that is given.", "Spin–orbit coupling takes the ground state's largest spin moment from 0.20 to 0.12 μB."]}, "run_times": {"this_property": ["r²SCAN+rVV10 single point with electric field gradients (22 atoms, 360 k-points, spin-polarised): 2.1 min on 16 vCPUs (Intel Xeon).", "r²SCAN+rVV10 single point with electric field gradients on a coarser k-mesh as a check (22 atoms, 144 k-points, spin-polarised): 2.1 min on 4 vCPUs (Intel Xeon).", "r²SCAN+rVV10 single point (22 atoms, 128 k-points, spin-polarised): 96 s on 16 vCPUs (Intel Xeon).", "Together these used 68 vCPU-minutes."]}}